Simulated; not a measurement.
{"formula": "Zr2IrSi2", "space_group": "C2/m", "property": "Mössbauer parameters", "of": {"nucleus": "193Ir"}, "method": {"name": "r²SCAN", "program": "dft", "known_error": "These runs use's own PAW data, which differ from the ground state's."}, "notes": ["Spin–orbit coupling is left out, which can move the gradients at and beside Ir. In our tests it moved some heavy elements' by next to nothing, and Bi's in Bi₂Se₃ by over half."], "structure": {"cell": {"a": 10.171, "b": 3.982, "c": 9.515, "beta": 118.63}, "sites": [["Zr", "4i", 0.0097, 0, 0.182], ["Zr", "4i", 0.1847, 0, 0.6019], ["Ir", "4i", 0.2775, 0, 0.1302], ["Si", "4i", 0.3655, 0, 0.9315], ["Si", "4i", 0.4812, 0, 0.6198]], "relaxed_in": "r²SCAN", "starting_structure": "a calculated one from the Alexandria database"}, "values": {"sites": {"Ir": {"isomer_shift_mm_per_s": 0.22, "quadrupole_splitting_mm_per_s": 2.06, "Vzz_1e21_V_per_m2": 12.5, "asymmetry": 0.66, "Vzz_axis": "at 86° to its shortest bond (to Si)"}}}, "ground_state": {"method": "r²SCAN", "program": "dft", "energy_above_hull_meV_per_atom": 38, "magnetic_order": "none"}, "notes_on_the_results": {"notes": ["The parameters are for atoms at rest. Velocities are for the γ ray of 73 keV. The splitting has the sign of eQVzz, for the ground level's tabulated quadrupole moment Q of +751 mb (Stone, IAEA, INDC(NDS)-0833, 2021).", "By Löwdin's projections in the DFT code, Ir's d orbitals hold 8.09 electrons, and dxy + dx²−y² − (dxz + dyz)/2 − dz² is +0.04, with z along the axis of Vzz. These counts move charge from anions to cations, so they compare only between sites with like neighbours, and to about 0.03 electron. A positive imbalance makes Vzz more positive, but uneven p orbitals, which aren't counted, often outweigh it.", "The isomer shift is against Ir metal, from the density at the nucleus by a straight line that is fitted to the measured shifts of 7 sites. So few sites make the known error itself unsure, and five of them are complex ions, which we calculated in salts of our own choice.", "The remaining notes are on the crystal's structure and ground state.", "Another structure of this formula, one from Alexandria in space group P4/mbm, lies 25 meV per atom below the crystal."]}, "run_times": {"this_property": ["r²SCAN single point with electric field gradients (10 atoms, 2,500 k-points): 66 s on 16 vCPUs (Intel Xeon).", "r²SCAN single point with electric field gradients on a coarser k-mesh as a check (10 atoms, 1,323 k-points): 88 s on 4 vCPUs (Intel Xeon).", "r²SCAN single point (10 atoms, 540 k-points): 14 s on 16 vCPUs (AMD EPYC).", "Together these used 27 vCPU-minutes."]}}